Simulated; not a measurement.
{"formula": "Sr5Ga2P6", "space_group": "Pbam", "property": "orbital make-up of the electronic states", "method": {"name": "r²SCAN+rVV10, with Löwdin's projections of the states", "program": "our DFT code", "known_error": "In our tests on 61 crystals, our DFT code and VASP agreed within 0.05 eV on a centre and 1 point on a share nine times in ten, but another choice of orbitals often changes a share by 10 to 60% of itself, and typically moves a centre by 0.1 eV, or by 0.3 for an early metal's d and 0.7 for a metal's p."}, "notes": ["Our DFT code projects the states on free atoms' orbitals, made orthogonal by Löwdin's method, and our own script averages over energy, so counts and shares are approximate.", "A shell's centre is the mean energy of the middle 80% of its filled states, over all its element's atoms, and its marks are the means around their 10% and 90% points. Its count includes its share of the bonds, so a formally empty shell has one too.", "Energies are from the valence-band top, and states are counted down to −17 eV. A shell may have gaps between its marks, so its centre is a mean and needn't be a level. Weight in a distant band can pull a mark far out, and the centre too.", "The shares of the highest filled and the lowest empty state are means over any states that are degenerate with them. Those within 0.3 eV can differ, since a flatter band nearby can outweigh that state.", "The rest of the states lies in shells that aren't named, such as most elements' outer s, or in no orbital, as between the atoms. Most metals' empty p shells aren't projected on, so their neighbours' counts and shares take in part of that weight.", "The empty d shell of Sr is projected on for the shares, and not for the counts.", "The d shell of Sr is wide enough to take in part of the neighbours' states, so its weight in the filled states can be too high."], "caution": "The crystal's structure or ground state is in some doubt; see the notes after the results.", "values": {"filled_shells": {"Ga 4s": {"electrons_per_atom": 1.1, "centre_eV": -7.47, "lower_mark_eV": -11.0, "upper_mark_eV": -4.8}, "Ga 4p": {"electrons_per_atom": 2.0, "centre_eV": null, "lower_mark_eV": null, "upper_mark_eV": -2.1}, "P 3p": {"electrons_per_atom": 4.4, "centre_eV": -2.37, "lower_mark_eV": -4.8, "upper_mark_eV": -1.0}}, "shares_within_0.3_eV_of_the_valence_band_top_percent": {"P 3p": 80, "Sr 4d": 17, "the rest": 2}, "shares_within_0.3_eV_of_the_conduction_band_bottom_percent": {"Sr 4d": 35, "P 3p": 23, "Ga 4s": 17, "Ga 4p": 8, "the rest": 16}, "shares_of_the_highest_filled_state_percent": {"P 3p": 86, "Sr 4d": 12, "the rest": 2}, "shares_of_the_lowest_empty_state_percent": {"Sr 4d": 40, "P 3p": 17, "Ga 4s": 17, "Ga 4p": 8, "the rest": 17}}, "structure": {"cell": {"a": 11.736, "b": 13.356, "c": 4.13}, "sites": [["Sr", "2a", 0, 0, 0], ["Sr", "4g", 0.0818, 0.2581, 0], ["Sr", "4g", 0.1754, 0.5153, 0], ["Ga", "4h", 0.1813, 0.7127, 0.5], ["P", "4g", 0.1636, 0.8101, 0], ["P", "4h", 0.0093, 0.4161, 0.5], ["P", "4h", 0.1589, 0.1037, 0.5]], "relaxed_in": "r²SCAN+rVV10", "starting_structure": "a calculated one from the Alexandria database"}, "ground_state": {"method": "r²SCAN+rVV10", "program": "our DFT code", "energy_above_hull_meV_per_atom": 18, "magnetic_order": "none"}, "notes_on_the_results": {"notes": ["Part of Ga 4p lies far down, among the s bands, which pull its lower mark down to −10.1 eV, and can pull its centre too, which comes out at −4.81 eV, so neither is given as a value.", "The remaining notes are on the crystal's structure and ground state.", "In r²SCAN+rVV10, a gap as narrow as this crystal's is often half the real one, or less."]}, "run_times": {"this_property": ["Our DFT code, r²SCAN+rVV10 single point with density of states, 2 runs (26 atoms, 63 k-points, 350-point k-mesh for the density of states): 65 to 77 s each on 16 vCPUs (AMD EPYC).", "Of these, the runs added for the analysis of the shells (methods run: r²SCAN+rVV10) used 21 vCPU-minutes.", "Of these, the runs added for the analysis of the band edges (methods run: r²SCAN+rVV10) used 17 vCPU-minutes.", "A calculation may also rest on runs that weren't added for it."]}}